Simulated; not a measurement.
{"formula": "BaNpO4(OH)·H2O", "space_group": "P-1", "property": "effective masses", "method": {"name": "r²SCAN without spin–orbit coupling or phonons, as the bare bands' conductivity masses, averaged over each edge's carriers at 300 K", "program": "The DFT code and BoltzTraP2 26.3.1"}, "notes": ["A carrier's mass is the harmonic mean over directions.", "The distance to the next band is the least at one k-point, among the states within 0.1 eV of the edge.", "A density-of-states mass gives the effective density of states at 300 K, and can lie under the conductivity mass where a band isn't parabolic.", "Values are capped at 50 mₑ. A heavier mass is only rough, and the interpolation's noise can make it far too light.", "In reality an actinide's 5f bands are much changed by spin–orbit coupling and by correlation, which are left out, so the figures for any edge that is made of them are only a rough guide.", "Coordinates of k are in the reciprocal axes of the conventional cell.", "The remaining notes are on the crystal's structure and ground state.", "Where empty 5f levels set the gap, that in r²SCAN can be far narrower than a hybrid functional's, and we haven't tested it against measurement.", "With spin–orbit coupling a gap in r²SCAN is usually too narrow, so it needn't be nearer the real one than the gap without."], "caution": "Some of these results are doubtful; see the notes after them.", "values": {"electron_mass_mₑ": "over 50", "electron_masses_by_direction_mₑ": {"at 2° from [1−1−1]": "over 50", "at 8° from [11−1]": "over 50", "at 17° from [101]": "over 50"}, "electron_density_of_states_mass_mₑ": 41, "effective_density_of_conduction_states_at_300_K_per_cm3": 6.5e+21, "conduction_bottom_at": "Γ", "distance_to_the_next_conduction_band_eV": 0.09, "hole_mass_mₑ": 4.8, "hole_masses_by_direction_mₑ": {"at 18° from a": 2.9, "at 12° from [01−1]": 6.7, "at 20° from [011]": 8.2}, "hole_density_of_states_mass_mₑ": 4.5, "effective_density_of_valence_states_at_300_K_per_cm3": 2.4e+20, "valence_top_at": "zone-boundary point k = (0, 0.5, −0.5)", "distance_to_the_next_valence_band_eV": 0.07}, "structure": {"cell": {"a": 6.79, "b": 7.009, "c": 7.406, "alpha": 89.58, "beta": 65.52, "gamma": 66.42}, "sites": [["Ba", "2i", 0.2089, 0.4601, 0.167], ["Np", "1a", 0, 0, 0], ["Np", "1h", 0.5, 0.5, 0.5], ["O", "2i", 0.0754, 0.2341, 0.9799], ["O", "2i", 0.2108, 0.4918, 0.54], ["O", "2i", 0.2475, 0.8418, 0.0712], ["O", "2i", 0.2938, 0.8658, 0.6585], ["O", "2i", 0.3207, 0.0808, 0.3245], ["O", "2i", 0.4648, 0.4384, 0.7554], ["H", "2i", 0.2667, 0.9543, 0.5612], ["H", "2i", 0.3443, 0.964, 0.2354], ["H", "2i", 0.4774, 0.061, 0.3121]], "relaxed_in": "r²SCAN", "starting_structure": "a calculated one from the Materials Project"}, "ground_state": {"method": "r²SCAN", "program": "dft", "energy_above_hull_meV_per_atom": 30, "magnetic_order": "none"}, "notes_on_the_results": {"notes": ["The conduction band comes within 0.02 eV of its bottom at the zone-boundary point k = (0, 0.5, −0.5) too.", "Electrons, whose edge lies at Γ: 2300 mₑ at 2° from [1−1−1], 12000 at 8° from [11−1] and 37000 at 17° from [101], with a harmonic mean of 5500. Their band comes within 0.02 eV of that edge at the zone-boundary point k = (0, 0.5, −0.5), where the gap counts as direct. Their density-of-states mass, with all bands and valleys, is 40.7 mₑ. At the edge's own wavevector, the next band lies 0.10 eV higher. Among the states within 0.1 eV of the edge, that vertical distance falls to about 0.09 eV.", "The gap of these bands, 1.69 eV, is well under HSE06's with spin–orbit coupling, 3.17, so their edges may be other states than the real ones, or have other shapes."], "on_the_method": {"known_error": "We have no test on bands as narrow as its electrons' and holes', whose masses depend strongly on the functional, and whose real carriers often hop as small polarons."}}, "run_times": {"this_property": ["r²SCAN single point with band energies, 4 runs (22 atoms, 36 k-points): from 13 s (bands at 92 k-points) to 29 s (bands at 301 k-points) on 16 vCPUs (AMD EPYC), summing to 97 s.", "r²SCAN single point with band energies (22 atoms, 36 k-points, bands at 1 k-point): 42 s on 4 vCPUs (AMD EPYC).", "BoltzTraP2, band interpolation and Boltzmann transport (22 atoms, 7 bands, 361 irreducible k-points): 6 s on 4 vCPUs (AMD EPYC).", "Together these used 29 vCPU-minutes."]}}